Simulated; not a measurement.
{"formula": "Cs2TeO3", "space_group": "P321", "property": "large polarons", "method": {"name": "r²SCAN+rVV10, by Fröhlich's model and Feynman's solution of it, from the band masses, the Born charges and the vibrations at Γ, with the response to a field in r²SCAN", "program": "dft", "known_error": "In our tests on six simple semiconductors and halides, the electrons' coupling lay within 20% of the value that follows from measurements in five (listed by Devreese, arXiv:cond-mat/0004497) and was half of it in CuCl (whose measured phonon we took from memory), and holes, edges of d or f bands and compounds of Pb, Bi or Po weren't tested."}, "notes": ["Spin–orbit coupling is left out. Where an edge is made of the levels of Te, other than s levels, it can change that carrier's mass severalfold, and the other values change with the mass.", "Masses are in electron masses, at the polar phonons' energy from each band edge, and α is the Fröhlich coupling. The model leaves out short-range forces, which can trap a carrier whatever its α.", "The remaining notes are on the crystal's structure and ground state.", "The gap in r²SCAN+rVV10 is typically 20 to 30% too narrow, by our tests."], "caution": "Some of these results are doubtful; see the notes after them.", "values": {"electron_frohlich_coupling": 6.24, "electron_polaron_binding_meV": null, "electron_polaron_mass_m_e": null, "hole_frohlich_coupling": null, "hole_polaron_binding_meV": null, "hole_polaron_mass_m_e": null, "mean_longitudinal_polar_phonon_meV": 24}, "structure": {"cell": {"a": 6.721, "c": 7.867}, "sites": [["Cs", "1a", 0, 0, 0], ["Cs", "1b", 0, 0, 0.5], ["Cs", "2d", "1/3", "2/3", 0.1342], ["Te", "2d", "1/3", "2/3", 0.6573], ["O", "6g", 0.14, 0.3898, 0.7653]], "relaxed_in": "r²SCAN+rVV10", "starting_structure": "a calculated one from the Materials Project"}, "ground_state": {"method": "r²SCAN+rVV10", "program": "dft", "energy_above_hull_meV_per_atom": 0, "magnetic_order": "none"}, "notes_on_the_results": {"notes": ["ε∞ is 2.88 and ε₀ is 7.53, and 1/ε∞ − 1/ε₀, as a mean over directions, is 0.213. The longitudinal polar modes that screen most lie between 12 and 93 meV. One mean stands for them only roughly.", "Electrons, at K: the conductivity mass is 1.2, and α uses ⟨√m⟩² = 1.3. Summed over the polar modes, α is 6.24, and with a mean phonon of 24 meV the length √(ħ/2mω) is 11.0 Å. The polaron is bound by 167 meV, and its mass is 17. With the band's anisotropy, the coupling is taken to add to the polaron's mass as α = 6.97 would in a round band. By direction and band, the masses run from about 0.93 to 3.2 or more, so one mass stands for them only roughly. The polaron's binding and mass count as no value, since so strongly coupled a carrier may well trap itself and hop, which a large polaron's model doesn't describe.", "Holes, at L: the conductivity mass is 2.7, and α uses ⟨√m⟩² = 2.7. Summed over the polar modes, α is 9.07, and with a mean phonon of 24 meV the length √(ħ/2mω) is 7.7 Å. The polaron is bound by 274 meV, and its mass is 200. The polaron's binding and mass are unsure, since so strongly coupled a carrier may well trap itself and hop, which a large polaron's model doesn't describe. None of these numbers for the holes counts as a value, since in r²SCAN+rVV10 another valley at A, or a flat stretch of the band, lies within 0.05 eV of their edge, and the model leaves that out."]}, "run_times": {"this_property": ["r²SCAN+rVV10 finite-difference Γ-point phonons with their ground state (12 atoms, 36 k-points): 54 s on 16 vCPUs (Intel Xeon).", "r²SCAN DFPT permittivity and Born charges with their ground state (12 atoms, 36 k-points, further k-points of its own for the field's response): 11 s on 16 vCPUs (AMD EPYC).", "r²SCAN+rVV10 single point with band energies, 2 runs (12 atoms, 36 k-points): 11 s (bands at 70 k-points) and 12 s (bands at 98 k-points) on 16 vCPUs (AMD EPYC).", "r²SCAN+rVV10 single point with band energies, 4 runs (12 atoms, 36 k-points): from 10 s (bands at 4 k-points) to 14 s (bands at 10 k-points) on 4 vCPUs (AMD EPYC), summing to 47 s.", "Together these used 27 vCPU-minutes."]}}